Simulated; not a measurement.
{"property": "capture of carriers at a defect's level", "host": "monoclinic HfO₂", "formula": "HfO2", "space_group": "P2_1/c", "defect": "a vacancy of Hf", "symbol": "v_Hf", "level": "(-2/-3)", "method": "Every value is calculated by DFT, and not measured, in our plane-wave PAW DFT code. Each is under its method's name: the screened hybrid HSE06; DD-r²SCAN, which is r²SCAN with a share of 1/ε∞ = 0.22 of unscreened exact exchange; the middle-range hybrid HISS; or plain r²SCAN, whose gap is too narrow. The cell has 144 sites, on r²SCAN's lattice, with one mean-value k-point and smooth cutoffs centred on 510 eV (HSE06 and HISS) and 540 eV (DD-r²SCAN and r²SCAN). Each charge's start came from a search of many sites, shapes and spins in r²SCAN and HSE06, on an earlier build. HSE06 relaxed those starts. To find two states that a downhill path joins, one charge's structure is then given the other charge and relaxed. Each method relaxed both states at those spins, and followed each along the line through the minima, with closed shells kept unpolarised. Lower electronic states were searched for at both minima's structures, and not at the other points. The points take a looser SCF tolerance than the default, which moved a test's energy by under 0.2 meV. Where the carrier leaves its orbital on the defect, the difference of the two curves is extended as a straight line. Levels have Kumagai and Oba's correction (Phys. Rev. B 89, 195205), and count from that method's own band edges. The ions beyond the cell are added, as a second vibration that a point charge displaces, to the relaxation energies, Huang–Rhys factors, light, barriers and cross-sections. Cross-sections follow Alkauskas, Yan and Van de Walle (Phys. Rev. B 90, 075202), on each method's anharmonic curves. All take HSE06's electron–phonon coupling with the bands within 26 meV of the edge, uncorrected for the cell's charge, and a point charge's Sommerfeld factor at HSE06's harmonic mean mass. That analysis is by our own code. There is no spin–orbit coupling, dispersion term, vibrational entropy or narrowing of the gap by vibrations.", "lab_check": {"result": "This kind missed most of the marks that were set before it was compared with measurements. Only its levels passed. The figures are HSE06's, mostly for Si, Ge and GaN, and no gate oxide or silicon nitride was checked.", "levels": "Passed in HSE06 and DD-r²SCAN, and missed in the other two. 55 of 57 were found, and missed by 0.13 eV on average (10% of the gap), and by up to 0.67. DD-r²SCAN's missed by 0.13, HISS's by 0.18 and r²SCAN's by 0.28. Differences within a host missed by 0.14 eV, which is 90% of their mean size, though those over 0.2 eV had the right sign in 93% of pairs. The only three in oxides (Ga₂O₃ and ZnO) were all about 0.4 eV too shallow (34 to 71% of their depth). HSE06's gaps of GaN and AlN are 8% too narrow, and the other hybrids' 5 to 16% too wide. Oxides' gaps may be further off.", "relaxation_energies": "Missed. 20 were too large by 0.17 eV on average (53% of the measured mean), as an offset and not a factor, and the other hybrids' were larger still. In GaN about 0.07 eV of that comes from how the measured ones are defined. Changes within a host were good to 28%, and those over 0.1 eV had the right sign in 96% of pairs. Ten phonon energies were 37% too low, largely as they leave out the ions beyond the cell.", "light": "Missed. All 16 energies were too low, by 0.45 eV on average (17%; DD-r²SCAN's missed by 12% and HISS's by 11%) and by up to 1.3 in ZnO, though changes over 0.2 eV within a host all had the right sign. Ten widths in GaN were within 11% on average, but their order was unreliable.", "cross_sections": "Missed badly. 30 of 44 got a value. The 16 that release under three times their relaxation energy were off by a median factor of 10, and by up to 10⁵. The other 14 were off by a median factor of about 6,000, and by up to 10¹⁰ or more, nearly all too low, as were all 7 at attractive centres.", "barriers": "Missed. The cross-sections' own had a value for only 11, which missed by 0.02 eV on average, or as much as their size. Of the 16 classical barriers on the curves, 8 were under 0.1 eV, and the rest were 0.12 to 2.3 eV. So a high barrier or a small cross-section here doesn't show that the real capture is slow."}, "known_error": "A random sample, of 69 levels of 25 defects, was repeated in HSE06 in a cell about twice as large, at one k-point. In gaps over 2 eV the levels moved by 0.3% of the gap on average, the relaxation energies by 1.5% of their mean and the barriers by 5% of theirs. In narrower gaps those were 1.3%, 7% and 27%, the last mostly in a few cases. Cross-sections typically moved under twofold, but at worst by over 10⁵ (in Ge). By the later, fuller set of those repeats, about one in nine distances between the minima, and one in seven Huang–Rhys factors, moved by 10% or more. Searching 26 crossings in all coordinates changed their barriers by about 20% of their mean, and lowered 5 by over 0.1 eV. In a small cell, VASP's HSE06 repeated 172 sums of the two relaxation energies to 0.3% of their mean in the wider gaps, and to 0.5% in the narrower. In one more it ended in another electronic state, and was 55% higher. A barrier that rests on an extended curve is rough. Searching 61 defects again, with three times the random moves, found a lower state at 7 of their 183 stable charges (4%).", "definitions": "Q is the mass-weighted distance along the straight line from the higher charge's minimum (x = 0) to the lower's (x = 1). A charge's relaxation energy is its energy at the other's structure above its own minimum. Its phonon energy is from the cell's curvature along Q about that minimum, and its Huang–Rhys factor counts the phonons in its relaxation. A barrier on the curves is the least classical energy at which the two states meet, with the carrier at its band's edge. Tunnelling or a crossing off the line can make a real activation energy far lower, and a repulsive centre's field adds to it. Marcus's is (released − λ)²/4λ, for the mean relaxation energy λ, where the two are within twofold. A capture is inverted if it releases more than the final charge's relaxation energy. Light's energies are vertical ones, between the level and that band's edge. They're given where they lie in the gap and both charges keep the carrier on the defect, and don't show that it glows. A width is at half height, for a Gaussian. It takes one vibration along the line for all those in the cell, and so is narrower than they would give wherever soft and stiff ones both take part. A cross-section is for direct capture by many phonons alone, into one final structure, and is the coefficient over √(3kT/m), with the density-of-states mass. It leaves out capture through excited or hydrogen-like states, other vibrations, Auger capture and light, so a real one can be far larger. The carrier is taken to be in its band, though many oxides trap holes by themselves. A host's atom between the sites, with an empty site beside it, has sometimes just swung aside by about 1 Å, with its bonds whole. A small v is a vacancy.", "notes_with_values_in_HSE06_unless_they_name_another_method": ["In this host HSE06 traps a hole with no defect, about 0.11 eV from its band's edge. So a defect binds one only by as much as its level is deeper than that.", "Some of these results are doubtful; see the notes after them."], "band_gap_eV": {"HSE06": 5.72, "DD-r²SCAN": 6.58, "HISS": 6.58, "r²SCAN": 4.59}, "level_above_valence_band_eV": {"HSE06": 1.72, "DD-r²SCAN": 1.95, "HISS": 2.23, "r²SCAN": 0.7}, "distance_between_the_minima_u½Å": {"HSE06": 6.4, "DD-r²SCAN": 6.43, "HISS": 6.57, "r²SCAN": 6.38}, "longest_move_of_an_atom_Å": {"HSE06": 0.94, "DD-r²SCAN": 0.96, "HISS": 1.01, "r²SCAN": 0.9}, "part_of_each_relaxation_energy_from_ions_beyond_the_cell_eV": 0.28, "states": [{"charge": -2, "net_spin_μB": 0, "structure_in_HSE06": "One O lies between the sites, with 1 O at 1.45 Å and 3 Hf at 2.05 to 2.78 Å. A 7-fold site of Hf is empty, 3.20 Å from the O. A 3-fold site of O is empty, 1.20 Å from the O. The two empty sites are 2.05 Å apart.", "relaxation_energy_eV": {"HSE06": 2.22, "DD-r²SCAN": 2.4, "HISS": 3.03, "r²SCAN": 1.02}, "phonon_energy_meV": {"HSE06": 42, "DD-r²SCAN": 43, "HISS": 46, "r²SCAN": 38}, "Huang_Rhys_factor": {"HSE06": 50.0, "DD-r²SCAN": 53.0, "HISS": 63.0, "r²SCAN": 23.0}}, {"charge": -3, "net_spin_μB": 1, "structure_in_HSE06": "A 7-fold site of Hf is empty.", "relaxation_energy_eV": {"HSE06": 4.53, "DD-r²SCAN": 4.72, "HISS": 5.03, "r²SCAN": 4.19}, "phonon_energy_meV": {"HSE06": 27, "DD-r²SCAN": 27, "HISS": 28, "r²SCAN": 26}, "Huang_Rhys_factor": {"HSE06": 160.0, "DD-r²SCAN": 160.0, "HISS": 170.0, "r²SCAN": 160.0}}], "electron_capture": {"reaction": "v_Hf(-2) + e⁻ → v_Hf(-3)", "centre": "repulsive", "energy_released_eV": {"HSE06": 4.0, "DD-r²SCAN": 4.63, "HISS": 4.34, "r²SCAN": 3.88}, "barrier_rests_on_an_extended_curve_in": "HSE06 and HISS", "barrier_on_the_curves_eV": {"HSE06": 0.03, "DD-r²SCAN": 0.0, "HISS": 0.04, "r²SCAN": 0.01}, "Marcus's_barrier_eV": {"DD-r²SCAN": 0.08, "HISS": 0.01}, "doubts_on_the_cross_section": "In HSE06 and HISS the curves cross close to the minimum at which the coupling was taken, where a coupling that is linear in the move vanishes, so the cross-section may be off tenfold or more, mostly by being too small. The coupling was taken at a minimum beyond the stretch over which the curves follow one orbital, so it may be another orbital's.", "direct_multiphonon_cross_section_at_300_K_cm²": {"HSE06": 1e-18, "HISS": 8e-19}, "its_range_among_the_hybrids_in_decades": 0.1, "in_HSE06": {"coupling_eV_per_u½Å": 0.27, "coupling_taken_at": "v_Hf(-2)", "Sommerfeld_factor_at_300_K": 0.00016, "coefficient_at_300_K_cm³_per_s": 9.5e-12, "cross_section_cm²": {"150 K": 6e-20, "450 K": 3.7e-18}, "its_activation_energy_near_300_K_eV": 0.09}}, "hole_capture": {"reaction": "v_Hf(-3) + h⁺ → v_Hf(-2)", "centre": "attractive", "energy_released_eV": {"HSE06": 1.72, "DD-r²SCAN": 1.95, "HISS": 2.23, "r²SCAN": 0.7}, "barrier_rests_on_an_extended_curve_in": "r²SCAN", "Marcus's_barrier_eV": {"DD-r²SCAN": 0.18, "HISS": 0.2}, "doubts_on_the_cross_section": "The coupling along the line is very weak, as it is where symmetry forbids it, so other vibrations, or a band just past the edge, may carry the capture. The coupling was taken at a minimum beyond the stretch over which the curves follow one orbital, so it may be another orbital's. An attractive centre often captures much faster through its hydrogen-like states.", "direct_multiphonon_cross_section_at_300_K_cm²": {"HSE06": 2.4e-16, "DD-r²SCAN": 1.1e-15, "HISS": 1.3e-17, "r²SCAN": 2.5e-16}, "its_range_among_the_hybrids_in_decades": 1.9, "in_HSE06": {"coupling_eV_per_u½Å": 0.0017, "coupling_taken_at": "v_Hf(-2)", "Sommerfeld_factor_at_300_K": 45.0, "coefficient_at_300_K_cm³_per_s": 1.6e-09, "cross_section_cm²": {"150 K": 4.1e-17, "450 K": 5.2e-16}, "its_activation_energy_near_300_K_eV": 0.06}}, "agreement_between_methods": {"the_level_lies": {"in the gap's lower half": "HSE06, DD-r²SCAN, HISS and r²SCAN"}, "the_lower_barrier_on_the_curves_is": {"the electron's": "HSE06, DD-r²SCAN, HISS and r²SCAN"}, "the_electron's_capture_is": {"not inverted": "HSE06, DD-r²SCAN, HISS and r²SCAN"}, "the_hole's_capture_is": {"not inverted": "HSE06, DD-r²SCAN, HISS and r²SCAN"}, "range_of_λ_among_the_hybrids_as_percent_of_its_mean": 18}, "atoms_in_HSE06": {"orbital_that_takes_the_carrier": "By Löwdin's projections at x = 0.5 and one k-point, which can make like atoms differ, it has 45% on O1 (mostly p) and 40% on O2 (mostly p), and 2% on the half of the atoms that is furthest from the defect.", "bonds_and_near_distances_that_change_most_Å_from_-2_to_-3": ["O1–O8 5.392 → 4.459", "O5–O1 4.192 → 3.371", "O1–O7 5.316 → 4.534", "O1–O2 1.449 → 2.209", "Hf1–O2 2.737 → 2.270", "O1–Hf3 2.780 → 3.172", "O12–Hf1 2.010 → 2.149", "Hf2–O2 2.433 → 2.296", "Hf2–O11 2.049 → 2.132"], "columns": "atom | place at x = 0, in Å from the defect's middle | move to x = 1, in Å | moments at x = 0 and 1, in μB | Bader charges likewise", "nearest_atoms": ["O1 | 1.31 -0.55 0.35 | -0.76 0.37 -0.42 | 0.00 0.75 | -0.74 -0.83", "O2 | 2.62 -0.62 0.95 | -0.15 -0.13 -0.10 | 0.00 0.18 | -0.75 -1.32", "Hf1 | 1.40 -2.07 -1.03 | 0.03 0.19 0.21 | 0.00 0.01 | 2.74 2.75", "Hf2 | 0.79 0.54 2.04 | 0.05 -0.09 -0.13 | 0.00 0.01 | 2.72 2.74", "O3 | -0.30 2.37 -1.05 | -0.04 0.07 0.02 | 0.00 0.01 | -1.27 -1.27", "O4 | -0.84 1.45 1.77 | 0.02 -0.03 0.07 | 0.00 0.01 | -1.28 -1.28", "O5 | -2.24 -0.78 -1.87 | 0.01 0.00 0.00 | 0.00 0.00 | -1.34 -1.34", "O6 | -2.71 -0.88 0.94 | -0.01 0.00 0.00 | 0.00 0.00 | -1.34 -1.34", "O7 | -3.29 2.07 0.84 | 0.01 -0.01 -0.01 | 0.00 0.00 | -1.36 -1.36", "O8 | -2.80 1.97 -2.08 | 0.00 0.00 -0.01 | 0.00 0.00 | -1.36 -1.36", "O9 | 2.02 1.95 0.71 | 0.02 0.01 -0.01 | 0.00 0.00 | -1.41 -1.41", "O10 | 2.96 -0.71 -1.75 | 0.02 0.03 0.00 | 0.00 0.00 | -1.42 -1.42", "Hf3 | 3.60 0.86 -0.36 | -0.04 -0.06 0.05 | 0.00 0.00 | 2.76 2.77", "Hf4 | 3.17 -2.27 2.35 | -0.02 0.06 -0.05 | 0.00 0.01 | 2.76 2.76", "O11 | 1.61 1.89 3.34 | 0.00 -0.02 -0.04 | 0.00 0.00 | -1.41 -1.42", "O12 | 2.52 -3.42 -2.00 | -0.04 0.06 0.04 | 0.00 0.00 | -1.40 -1.42"]}, "curves_in_HSE06": {"columns": "x | Q in u½Å | the cell's energy in eV above its own minimum, of v_Hf(-2) | of v_Hf(-3). Brackets mark a point that the curve leaves out, as one charge's electrons are changing their state there or before it, and a dash one that wasn't obtained.", "points": ["-0.44 | -2.81 | 2.637 | –", "-0.34 | -2.19 | 1.437 | –", "-0.24 | -1.54 | 0.634 | –", "-0.15 | -0.93 | 0.208 | (4.795)", "0.00 | 0.00 | 0.000 | (4.248)", "0.12 | 0.80 | 0.112 | 3.157", "0.25 | 1.60 | 0.385 | 2.167", "0.38 | 2.40 | 0.737 | 1.404", "0.50 | 3.20 | 1.099 | 0.850", "0.62 | 4.00 | 1.412 | 0.461", "0.75 | 4.80 | 1.644 | 0.203", "0.88 | 5.60 | 1.809 | 0.051", "1.00 | 6.40 | 1.940 | 0.000", "1.21 | 7.73 | 2.167 | 0.157", "1.40 | 8.97 | (2.499) | 0.587", "1.64 | 10.52 | – | 1.443", "1.85 | 11.82 | – | 2.675"]}, "host_crystal": {"primitive_cell_Å": ["5.1136 0.0000 -0.0068", "0.0000 5.1816 0.0000", "-0.8647 0.0000 5.2237"], "supercell_matrix": [[-1, 2, -1], [1, 2, 1], [2, -1, -1]], "nearest_image_Å": 12.4, "means_over_directions_in_r²SCAN": {"optical_permittivity": 4.55, "static_permittivity": 17.6, "mean_longitudinal_optical_phonon_meV": 83}, "masses_of_one_band_and_valley_in_HSE06": {"electron": {"density_of_states": 1.6, "harmonic_mean": 1.3}, "hole": {"density_of_states": 3.1, "harmonic_mean": 2.7}}}, "notes_on_the_results": {"notes_with_values_in_HSE06_unless_they_name_another_method": ["This v_Hf(-2) lies 0.55 eV above the lowest that was found at that charge, and so is metastable. The level between the two charges' lowest states is at 2.27 eV from the valence band's edge.", "v_Hf(-2) is never the lowest charge (a negative U), by at least 0.03 eV: -1 and -4 are equal at 2.10 eV from the valence band's edge.", "At the other charge's structure v_Hf(-2) has a lower electronic state than the one whose values are given: by 0.93 eV in HSE06 (net spin 0 μB), 1.20 eV in DD-r²SCAN (net spin 2 μB), 1.47 eV in HISS (net spin 2 μB) and 0.58 eV in r²SCAN (net spin 2 μB).", "v_Hf(-3) is never the lowest charge (a negative U), by at least 0.19 eV: -1 and -4 are equal at 2.10 eV from the valence band's edge.", "In HSE06 and HISS the carrier changes its orbital on the defect between the minima. The curves keep to one orbital, so barriers beyond that change are less sure.", "In HSE06, DD-r²SCAN, HISS and r²SCAN an atom moves by over 0.6 Å, so one straight vibration describes the change only roughly.", "In r²SCAN the relaxation energy of v_Hf(-2) is from a calculated point that the curves leave out, where the carrier has partly spread. The extended curve passes above it, at 1.20 eV, since the spreading lowers that point and the extension can overshoot, so the hole's barrier is rough."]}, "run_times": ["HSE06 relaxation and search for lower electronic states in our DFT code, 4 runs (143 atoms): 31 to 59 s each on one H200.", "HSE06 in our DFT code: both charges' relaxations, the points of both curves, and the searches for lower electronic states (143 atoms): 305 s on one H200.", "HSE06 relaxation of the perfect supercell, and band edges in the primitive cell, in our DFT code (144 atoms): 19 s on one H200.", "HSE06 electron–phonon couplings with the band edges in our DFT code (143 atoms): 69 s on one H200.", "DD-r²SCAN in our DFT code: both charges' relaxations, the points of both curves, and the searches for lower electronic states (143 atoms): 454 s on one H100.", "DD-r²SCAN relaxation of the perfect supercell, and band edges in the primitive cell, in our DFT code (144 atoms): 17 s on one H200.", "HISS in our DFT code: both charges' relaxations, the points of both curves, and the searches for lower electronic states (143 atoms): 459 s on one H200.", "HISS relaxation of the perfect supercell, and band edges in the primitive cell, in our DFT code (144 atoms): 49 s on one H200.", "r²SCAN in our DFT code: both charges' relaxations, the points of both curves, and the searches for lower electronic states (143 atoms): 1,039 s on 32 vCPUs (AMD EPYC).", "r²SCAN relaxation of the perfect supercell, and band edges in the primitive cell, in our DFT code (144 atoms): 20 s on 32 vCPUs (AMD EPYC)."]}